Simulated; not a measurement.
{"formula": "ZnPt(NH3)4(C2O4)2·4H2O", "space_group": "Immm", "property": "band gap under pressure", "method": {"name": "r²SCAN+rVV10, from cells of slightly less and more volume with the shape and atoms relaxed, at 0 K", "program": "dft", "known_error": "In our tests of r²SCAN on nine mostly stiff crystals without moments, the gap's dE/d ln V was on average 1.0 eV from the measured one and its dE/dP 7 meV per GPa, though a soft crystal's error per GPa can be many times that."}, "notes": ["Its molecules, chains or layers are only weakly bound to one another, so the modulus, and any slope per GPa, is rough.", "The slopes leave out spin–orbit coupling, which can change them.", "The remaining notes are on the crystal's structure and ground state.", "In a crystal of molecules, the gap in r²SCAN+rVV10 was typically 35 to 45% narrower than by G₀W₀ in our tests.", "With spin–orbit coupling a gap in r²SCAN+rVV10 is usually too narrow, so it needn't be nearer the real one than the gap without."], "caution": "Some of these results are doubtful; see the notes after them.", "structure": {"cell": {"a": 7.11, "b": 7.093, "c": 15.03}, "sites": [["N", "8m", 0.2068, 0, 0.4048], ["H", "8l", 0, 0.3895, 0.3129], ["H", "8m", 0.1485, 0, 0.3427], ["H", "8m", 0.3612, 0, 0.0542], ["H", "16o", 0.2074, 0.3843, 0.0917], ["Zn", "2a", 0, 0, 0], ["Pt", "2c", 0.5, 0.5, 0], ["C", "8l", 0, 0.1103, 0.1809], ["O", "4e", 0.2843, 0, 0], ["O", "4j", 0.5, 0, 0.1476], ["O", "8l", 0, 0.1878, 0.2548], ["O", "8l", 0, 0.1913, 0.1057]], "relaxed_in": "r²SCAN+rVV10", "starting_structure": "a calculated one from the Open Quantum Materials Database"}, "values": {"gap_slope_with_pressure_meV_per_GPa": -150, "gap_slope_with_log_volume_eV": 4.85, "least_direct_gap_slope_with_log_volume_eV": 4.84, "hydrostatic_bulk_modulus_GPa": 32.3}, "ground_state": {"method": "r²SCAN+rVV10", "program": "dft", "energy_above_hull_meV_per_atom": 56, "band_gap_eV": 3.5, "band_gap_with_spin_orbit_eV": 3.18, "magnetic_order": "none"}, "notes_on_the_results": {"notes": ["With 2% less and more volume (steps of 0.02 in ln V), and the shape and atoms relaxed, the pressure changes by +0.69 and −0.60 GPa, which is a bulk modulus of 32.3 GPa. Each 1% of volume changes a by 0.62%, b by 0.28% and c by 0.10%.", "The r²SCAN+rVV10 gap changes by −97 meV when squeezed and by +97 meV when stretched, so dE/d ln V is 4.85 eV and dE/dP is −150.3 meV per GPa.", "The least direct gap changes by −97 meV when squeezed and by +97 meV when stretched, so its dE/d ln V is 4.84 eV and its dE/dP is −150.0 meV per GPa.", "A small strain leads to a lower energy, so the structure may be unstable, and these results are for it with its symmetry kept."]}, "run_times": {"this_property": ["r²SCAN+rVV10 relaxation in a fixed cell, 6 runs (42 atoms, 120 k-points): from 12 s (1 step) to 38 s (6 steps) on 16 vCPUs (Intel Xeon), summing to 2.6 min.", "r²SCAN+rVV10 single point with band energies, 3 runs (42 atoms, 32 k-points, bands at 28 k-points): 13 to 18 s each on 16 vCPUs (Intel Xeon), summing to 45 s.", "Together these used 54 vCPU-minutes."]}}